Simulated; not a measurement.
{"film": "amorphous In–Ga oxide (In:Ga = 2:1)", "defect": "one H in an oxygen vacancy", "method": "Plane-wave PAW DFT in VASP 6.6.1, with the potentials In_d, Ga_d_GW, Zn, O and H, at 450 eV, in a periodic amorphous cell of about 72 metal atoms, made self-consistent at the one k-point (¼, ¼, ¼). Each run begins with a rough one in PBEsol, which in a charged cell gives a BRMIX warning, as it starts from neutral atoms. Every run is a single point at a structure that r²SCAN relaxed in our DFT code, in a cell that a learned potential had quenched. A defect's structure is a minimum from a search about one site. It needn't be the lowest there, nor its charge the stable one. The cell has one defect for about 100 O, and a uniform background cancels any charge. Its O are matched to the perfect film's by the least movement, which also names any vacant site, and a distance from the defect is from the nearest of that site and its H. r²SCAN and LAK are meta-GGAs, and HSE06 is a screened hybrid. A shift is a core electron's binding energy, as XPS sees it, less its element's mean in the perfect cell. An initial-state shift has no hole, and is that of the depth of r²SCAN's 1s level, for the metals too. A shift with the hole comes from the cost in total energy of taking an electron from one atom's O 1s, In 3d, Ga 2p or Zn 2p shell and out of the cell, while the valence electrons relax, without spin, and the atoms and the other core electrons are held. That cost less the 1s level's depth is set against its mean over eight O, or two atoms of that metal, drawn at random from the perfect cell, and the difference is added to the initial-state shift. A defect's cell is aligned with the perfect one on the levels of the half of the atoms that lie furthest from the defect. The atoms described are any hydroxyl's O, the nearest metal to any H on metal and, where electrons are trapped, the nearby metal or pair of metals whose spheres gain most s electrons in r²SCAN. Beside an H, those must also match the metals that hold the electrons in our DFT code. If that leaves no O or no metal, the most changed one is added, which is that within 4 Å whose 1s level the defect moves most, up or down. In, Ga and Zn count as bonded to O within 2.65, 2.35 and 2.5 Å, and to H within 2.45, 2.2 and 2.25, and H to O within 1.3.", "film's_making": "The film is modelled by 8 cubic, periodic and stoichiometric cells of 180 atoms, with no surface and no hydrogen of their own. A learned potential cooled each from a melt, at 10 K/ps from 1,900 to 700 K, at no pressure. r²SCAN relaxed the cells to zero pressure, though a cube keeps a shear stress of about 1 GPa, and aged them: it put a vacancy (neutral, and +2) or a proton at each O, or a hydride beside each metal atom, relaxed, undid that and relaxed again, and kept any form that was over 0.04 eV lower with no O–O or metal–metal bond. A wider search can still find lower ones. A sputtered or ALD film isn't made so, and its structure may differ.", "known_errors": "An initial-state shift can have the wrong sign beside a defect: in our first 450 or so defects, r²SCAN's hole added 0.4 to 1.0 eV at a hydroxyl, and took 0.3 to 1.0 eV from a metal with trapped electrons, 0.2 ± 0.1 from a hydride's metal and 0.1 ± 0.2 from an O beside a vacancy. Beside a charged defect that was alone, with no free carriers, the shifts would be roughly 0.2 eV higher for each positive charge and lower for each negative one, which can be 100% of them, and that isn't added. The few drawn atoms leave the zero of the shifts with a hole unsure by about 0.04 eV, or 8% of a shift of 0.5 eV. In five defects' cells, a cutoff of 600 eV or four k-points moved r²SCAN's shifts by at most 0.01 eV, or 2% of their mean size. Between gases, such shifts were within about 5% of those of PySCF with all electrons, though each metal had only two or three gases. No larger cell was tried, and no second code has repeated a film.", "lab_check": "Against hydroxyls' measured O 1s shifts in eight crystalline hydroxides and oxyhydroxides, r²SCAN's were 14% (0.16 eV) off on average, mostly too small, which passes our bar of 25%. LAK's and HSE06's were 12% off. In amorphous InGaZnO₄, ZnGa₂O₄ and ZnAl₂O₄, seven separations of O 1s from a metal's line, less the same in that metal's own oxide, were 92% (0.23 eV) off in r²SCAN, which misses that bar, though the sources themselves scatter by 0.1 to 0.3 eV. The shifts of metal–metal bonds in GaSe and InSe had the right sign and were 33% too small, but are too few for a test. No shift at a vacancy or a hydride was checked.", "series": "XPS shifts: single H atoms in oxygen vacancies in amorphous In–Ga oxide (In:Ga = 2:1)", "cell": {"name": "cell 3, site 146", "atoms_with_no_defect": "In48 Ga24 O108", "side_Å": 13.19, "film's_density_g/cm³": 6.44}, "charge": "+1", "hydrogen_is": "H on metal", "metals_about_the_vacant_site_in_the_perfect_film": "In4", "atoms_within_4_Å_of_the_defect_or_described_below,_by_their_numbers_in_this_cell,_xyz_in_Å": "the vacant site: 0.22 -0.16 -0.19; H 179: 0.00 0.00 0.00; In 22: -1.25 1.43 0.02; In 42: -0.95 -1.62 -1.29; In 0: 0.98 -0.65 2.01; In 21: 2.23 -0.46 -1.77; O 153: 1.56 1.31 1.63; O 84: -1.63 0.29 -2.03; O 131: 2.74 -0.91 0.27; O 175: -1.68 -1.99 0.68; O 169: 0.55 -1.20 -2.83; O 93: -2.25 0.43 1.85; O 76: 2.49 1.55 -1.22; O 90: 0.19 -3.30 -0.81; O 89: 0.63 -2.66 2.00; O 107: -0.32 3.09 -1.25; O 117: -0.62 2.97 1.49; In 37: 3.44 1.17 0.76; O 134: 0.12 0.50 3.63; O 136: -3.43 1.41 -0.29; Ga 64: -0.63 -3.58 1.00; Ga 59: 0.48 2.24 2.97; Ga 65: -3.19 -1.46 1.61; In 44: -0.57 0.40 -3.95; Ga 60: 1.59 2.91 -2.24; O 142: 0.78 1.91 -3.54", "atoms": [{"line": "O 1s of atom 153", "is": "the most changed O within 4 Å", "neighbours_(and_how_many_O_each_metal_has)": "Ga at 1.96 Å (5 O), In at 2.08 Å (6 O), In at 2.08 Å (5 O)", "from_the_defect_Å": 2.61, "in_the_perfect_film": "Ga at 1.92 Å (5 O), In at 2.06 Å (6 O), In at 2.13 Å (6 O)", "moved_from_there_Å": 0.15, "initial-state_shift_in_r²SCAN_eV": -0.45, "of_which_the_change_from_the_perfect_film_eV": 0.33, "shift_with_the_hole_eV": {"r²SCAN": -0.42, "LAK": -0.42, "HSE06": -0.43}}, {"line": "In 3d of atom 22", "is": "the nearest metal to an H on metal", "neighbours": "O at 2.20, 2.22, 2.29, 2.31 and 2.38 Å; H at 1.90 Å; nearest metal Ga at 3.31 Å", "from_the_defect_Å": 1.9, "in_the_perfect_film": "O at 2.13, 2.22, 2.25, 2.26, 2.34 and 2.38 Å; nearest metal In at 3.28 Å", "moved_from_there_Å": 0.09, "initial-state_shift_in_r²SCAN_eV": 0.84, "of_which_the_change_from_the_perfect_film_eV": 0.21, "shift_with_the_hole_eV": {"r²SCAN": 0.52, "LAK": 0.58, "HSE06": 0.55}}], "other_atoms_within_4_Å": {"columns": "the atom (and its neighbours), its distance from the defect in Å, its initial-state shift in r²SCAN, and the change in that from the perfect film, in eV", "rows": ["In 42 (5 O and 1 H, was 6 O) 2.17 0.09 0.52", "In 0 (5 O and 1 H, was 6 O) 2.33 0.54 0.50", "In 21 (5 O, was 6 O) 2.58 0.56 0.23", "O 84 (In4) 2.62 0.05 0.28", "O 131 (In3Ga) 2.67 0.45 0.30", "O 175 (InGa2) 2.70 -0.32 0.26", "O 169 (In4) 2.86 0.56 0.23", "O 93 (In3Ga) 2.95 -0.27 0.02", "O 76 (In3Ga) 3.03 0.15 0.18", "O 90 (In2Ga) 3.20 -0.41 0.14", "O 89 (In2Ga) 3.35 -0.06 0.20", "O 107 (In2Ga2) 3.35 0.39 0.00", "O 117 (In3Ga) 3.38 0.41 0.04", "In 37 (6 O) 3.62 -0.39 0.13", "O 134 (In3Ga) 3.67 -0.20 0.09", "O 136 (In3Ga) 3.72 0.41 0.02", "Ga 64 (6 O) 3.72 -0.21 0.09", "Ga 59 (5 O) 3.75 -0.49 0.06", "Ga 65 (5 O) 3.86 0.05 0.06", "In 44 (6 O) 3.89 -0.11 0.10", "Ga 60 (5 O) 3.95 -0.25 0.03", "O 142 (In2Ga) 3.98 -0.51 0.07"]}, "initial-state_shifts_in_r²SCAN_of_the_cell's_107_O": {"mean_change_from_the_perfect_film_of_the_14_within_4_Å_eV": 0.15, "greatest_eV": {"here": 1.19, "at_the_same_sites_in_the_perfect_film": 1.18}, "number_over_+0.8_eV": {"here": 4, "at_the_same_sites_in_the_perfect_film": 4}}, "rough_addition_to_the_shifts_beside_the_defect_if_it_were_alone,_with_no_background_or_free_carriers,_as_a_point_charge_in_the_film's_calculated_static_permittivity_eV": 0.17, "mean_seconds_for_one_hole_on_16_vCPUs,_with_the_last_two_starting_from_r²SCAN's_orbitals": {"the start in PBEsol": 233, "r²SCAN": 402, "LAK": 462, "HSE06": 2138}, "run_times": ["r²SCAN ground state, with core levels and field gradients, in VASP, 2 runs (180 atoms): 589 to 1,109 s each on 16 vCPUs (AMD EPYC, Intel Xeon).", "single points with a core hole in r²SCAN, then LAK, then HSE06, in VASP, 2 runs (180 atoms): 2,325 to 4,149 s each on 16 vCPUs (AMD EPYC, Intel Xeon).", "LAK ground state, with core levels and field gradients, in VASP (180 atoms): 766 s on 16 vCPUs (Intel Xeon).", "HSE06 ground state, with core levels and field gradients, in VASP (180 atoms): 3,891 s on 16 vCPUs (AMD EPYC)."]}